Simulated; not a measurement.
{"formula": "Sc2Ag2Zn15", "space_group": "R-3m", "property": "relaxed structure and formation energy", "method": {"name": "r²SCAN", "program": "dft", "known_error": "On alloys and other crystals with few anions or none in our tests, it missed measured formation enthalpies by 0.05 eV per atom and volumes by 1.5% on average. Its competing phases and elements may have used any of our builds. Put on one zero, their energies agreed within 0.13 meV per atom in nine of ten, but about one magnetic run in fifty ended in another state."}, "notes": ["A learned potential took the relaxation's first steps, and DFT finished it. No distortion of lower symmetry was looked for, except any that an order of spins or orbitals brings, so the crystal may be unstable against one.", "The hull is built from a list of measured and predicted phases of these elements, in the same method. Most of those were relaxed by a learned potential and then loosely by DFT, which in a few left the potential's cell as it was.", "In our tests the cohesive energies of 22 transition metals missed by 0.4 eV per atom on average, and a compound carries its elements' errors in proportion.", "The states at the Fermi level are averaged over about 0.1 eV.", "A label such as Zn1 counts that element's sites, in the structure's order.", "The formation energy is relative to hcp Sc (ferromagnetic in r²SCAN, unlike the real metal; the moments lower that metal by about 40 meV per Sc atom), fcc Ag and hcp Zn.", "Our list of phases has no other structure of this formula, so none was compared."], "structure": {"cell": {"a": 8.834, "c": 12.862}, "sites": [["Sc", "6c", 0, 0, 0.3432], ["Ag", "6c", 0, 0, 0.1086], ["Zn", "9d", 0.5, 0, 0.5], ["Zn", "18f", 0.3035, 0, 0], ["Zn", "18h", 0.1604, 0.8396, 0.4866]], "relaxed_in": "r²SCAN", "before_relaxation": {"source": "a calculated one from the Alexandria database", "space_group": "R-3m", "cell": {"a": 8.946, "c": 13.069}, "sites": [["Sc", "6c", 0, 0, 0.342], ["Ag", "6c", 0, 0, 0.1086], ["Zn", "9d", 0.5, 0, 0.5], ["Zn", "18f", 0.3035, 0, 0], ["Zn", "18h", 0.1599, 0.8401, 0.4849]]}}, "values": {"formation_energy_eV_per_atom": -0.2, "energy_above_hull_meV_per_atom": 4, "cohesive_energy_eV_per_atom": 2.09, "band_gap_eV": 0.0, "states_at_fermi_level_per_eV_per_atom": 0.36, "unenhanced_sommerfeld_coefficient_mJ_per_K2_per_mol_of_atoms": 0.84, "density_g_per_cm3": 7.37, "volume_Å3_per_atom": 15.25, "magnetic_order": "none", "dimensions_of_bonding": 3, "is_polar": false, "nearest_neighbours_Å": {"Zn–Zn": 2.48, "Ag–Zn": 2.66, "Sc–Ag": 3.02}, "neighbours": {"Sc": "1 Ag at 3.02 Å and 18 Zn at 3.07 to 3.41 Å", "Ag": "12 Zn (3 at 2.66, 3 at 2.80 and 6 at 3.02 Å), 1 Ag at 2.79 Å and 1 Sc at 3.02 Å", "Zn1": "8 Zn (4 at 2.54 and 4 at 2.60 Å), 2 Ag at 2.66 Å and 2 Sc at 3.41 Å [icosahedron]", "Zn2": "8 Zn at 2.54 to 2.70 Å, 2 Ag at 3.02 Å and 2 Sc at 3.09 Å", "Zn3": "8 Zn at 2.48 to 2.70 Å, 1 Ag at 2.80 Å and 3 Sc (1 at 3.07, 1 at 3.29 and 1 at 3.38 Å) [distorted icosahedron]"}, "lowest_mixture_of_other_formulas": [{"formula": "Sc2Zn17", "space_group": "R-3m", "share_of_atoms": 0.471, "formation_energy_eV_per_atom": -0.212, "structure_is_by_analogy": true}, {"formula": "Sc3Zn17", "space_group": "Im-3", "share_of_atoms": 0.371, "formation_energy_eV_per_atom": -0.263, "structure_is_from": "the Materials Project"}, {"formula": "Ag2Zn", "space_group": "P-62m", "share_of_atoms": 0.158, "formation_energy_eV_per_atom": -0.038, "structure_is_from": "Alexandria"}], "energy_above_that_mixture_meV_per_atom": 4}, "notes_on_the_results": {"notes": ["The relaxed crystal is itself among the listed phases, one from Alexandria.", "No lower state came from starting with parallel or opposed spins."]}, "run_times": {"relaxation_and_ground_state": ["The learned potential PET-MAD, first guess at the structure, which DFT may not use (19 atoms): 13 s on 4 vCPUs (Intel Xeon).", "r²SCAN single point, 3 runs (19 atoms): from 11 s (32 k-points, spin-polarised) to 18 s (128 k-points, light settings) on 4 vCPUs (AMD EPYC), summing to 44 s.", "r²SCAN single point, 9 runs: from 11 s (19 atoms, 112 k-points, spin-polarised, light settings) to 39 s (38 atoms, 64 k-points, spin-polarised, light settings) on 16 vCPUs (AMD EPYC), summing to 2.9 min.", "r²SCAN relaxation (19 atoms, 175 k-points, 5 steps): 14 s on 16 vCPUs (AMD EPYC).", "r²SCAN single point with band energies (19 atoms, 175 k-points, bands at 98 k-points): 21 s on 16 vCPUs (AMD EPYC).", "Together these used 60 vCPU-minutes."]}}